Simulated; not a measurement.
{"formula": "Bi2MoO6", "space_group": "Pbca", "property": "relaxed structure and formation energy", "method": {"name": "r²SCAN", "program": "dft", "known_error": "On oxides and halides in our tests, it missed measured formation enthalpies by 0.07 eV per atom and volumes by 1% on average. Its competing phases and elements may have used any of our builds. Put on one zero, their energies agreed within 0.13 meV per atom in nine of ten, but about one magnetic run in fifty ended in another state."}, "notes": ["The values with spin–orbit coupling rest on a further run, with no atom moved. All the others leave it out. In our tests on four compounds of Pb, formation energies lay 0.12 eV per atom below measured enthalpies on average without the coupling, and 0.03 below with it.", "The hull is built from a list of measured and predicted phases of these elements, in the same method. Most of those were relaxed by a learned potential and then loosely by DFT, which in a few left the potential's cell as it was.", "In our tests the cohesive energies of 22 transition metals missed by 0.4 eV per atom on average, and a compound carries its elements' errors in proportion.", "Without spin–orbit coupling, which lowers free atoms of Tl, Pb, Bi and Po, the cohesive energy is too high.", "A label such as O1 counts that element's sites, in the structure's order.", "The formation energy is relative to rhombohedral Bi, bcc Mo and O₂ molecules.", "A real form can lie above another if it is made at high pressure or temperature. DFT can also misrank two forms, as r²SCAN puts rutile above anatase, and hcp Co above bcc."], "caution": "Some of these results are doubtful; see the notes after them.", "values": {"formation_energy_eV_per_atom": -1.688, "energy_above_hull_meV_per_atom": 57, "cohesive_energy_eV_per_atom": 4.71, "band_gap_eV": 0.48, "gap_is_direct": false, "least_direct_gap_eV": 0.69, "density_g_per_cm3": 8.47, "volume_Å3_per_atom": 13.29, "magnetic_order": "none", "formation_energy_with_spin_orbit_eV_per_atom": -1.581, "band_gap_with_spin_orbit_eV": 0.5, "least_direct_gap_with_spin_orbit_eV": 0.74, "dimensions_of_bonding": 3, "is_polar": false, "nearest_neighbours_Å": {"Mo–O": 1.88, "Bi–O": 2.21}, "neighbours": {"Bi": "6 O at 2.21 to 2.67 Å [2 more O at 3.10 to 3.18 Å]", "Mo": "6 O (2 at 1.88 and 4 at 1.93 Å) [MoO₆ octahedron]", "O1": "1 Mo at 1.88 Å and 2 Bi at 2.44 and 2.67 Å", "O2": "2 Mo at 1.93 Å (157° apart)", "O3": "4 Bi at 2.21 to 2.42 Å"}, "shortest_distances_of_other_pairs_Å": {"Bi–Bi": 3.63, "Mo–Mo": 3.79, "Bi–Mo": 3.82}, "lowest_mixture_of_other_formulas": [{"formula": "Bi14Mo5O36", "space_group": "C2", "share_of_atoms": 0.679, "formation_energy_eV_per_atom": -1.665, "structure_is_from": "the Materials Project"}, {"formula": "Bi2Mo2O9", "space_group": "P2_1/c", "share_of_atoms": 0.321, "formation_energy_eV_per_atom": -1.857, "structure_is_from": "the Materials Project"}], "energy_above_that_mixture_meV_per_atom": 39}, "measured": ["Measured on Bi2MoO6 (γ, Pca21): density 8.26 g/cm³ (observed density).", "Measured on Bi2MoO6 (γ, koechlinite, Pca21): density 8.26 g/cm³ (pycnometry).", "Measured on Bi2MoO6 (γ, koechlinite, Pca21): density 8.25 g/cm³ (X-ray density).", "Measured on Bi2MoO6 (Pca21): optical gap 2.66 eV (powder, microspheres, Tauc plot).", "Measured on Bi2MoO6 (γ, Pca21): optical gap 2.7 eV.", "Measured: volume 13.62 Å³/atom (diffraction)."], "structure": {"cell": {"a": 5.352, "b": 16.7, "c": 5.354}, "sites": [["Bi", "8c", 0.033, 0.1725, 0.4792], ["Mo", "4a", 0, 0, 0], ["O", "8c", 0.0112, 0.61, 0.4302], ["O", "8c", 0.2143, 0.5166, 0.7861], ["O", "8c", 0.2284, 0.7502, 0.7439]], "relaxed_in": "r²SCAN", "before_relaxation": {"source": "a calculated one from the Materials Project", "space_group": "Pbca", "cell": {"a": 5.403, "b": 16.949, "c": 5.424}, "sites": [["Bi", "8c", 0.0059, 0.173, 0.4776], ["Mo", "4a", 0, 0, 0], ["O", "8c", 0.0133, 0.6098, 0.4256], ["O", "8c", 0.2086, 0.5183, 0.7932], ["O", "8c", 0.2477, 0.7489, 0.7481]]}}, "notes_on_the_results": {"notes": ["DFT reaches this structure both by itself and after a learned potential has taken the relaxation's first steps. No distortion of lower symmetry was looked for, except any that an order of spins or orbitals brings, so the crystal may be unstable against one.", "With a gap as narrow as this crystal's, r²SCAN can put the wrong valley lowest, as it does in Ge.", "Through its 6 O, Bi shares edges with 6 Bi, and corners with 2 Bi (Bi–O–Bi 113°) and 2 Mo. Through its 6 O, Mo shares corners with 4 Bi and 4 Mo (Mo–O–Mo 157°).", "The crystal lies 57 meV per atom above another structure of this formula, a measured one (COD 9011351) in space group Pca2_1. That structure has a formation energy of −1.745 eV per atom and 14.0 Å³ per atom, and is listed with 36 atoms in its primitive cell. On its own mesh of k-points, that structure's gap is 2.4 eV in r²SCAN.", "The relaxed crystal is itself among the listed phases, one from the Materials Project, and the Materials Project or the COD lists a sample in its space group.", "No moments survive from a start with parallel spins.", "The band gap is indirect, from a point near k = (0.44, 0, 0.4) to Γ. The least direct gap lies at Γ. Here k is in the reciprocal axes of the conventional cell.", "Spin–orbit coupling changes the gap by at most a third, and on average narrows the direct gaps by under a third of the least one, so the bands are taken not to be inverted by it. Its band edges weren't searched for again with spin–orbit coupling, so its gap with that may be too wide.", "In r²SCAN, a gap as narrow as this crystal's is often half the real one, or less."]}, "run_times": {"relaxation_and_ground_state": ["The learned potential PET-MAD, first guess at the structure, which DFT may not use (36 atoms): 19 s on 4 vCPUs (AMD EPYC).", "r²SCAN single point, 3 runs (36 atoms): from 21 s (32 k-points) to 41 s (18 k-points, spin-polarised) on 4 vCPUs (AMD EPYC), summing to 1.7 min.", "r²SCAN single point, 3 runs (36 atoms): from 17 s (100 k-points) to 20 s (96 k-points) on 16 vCPUs (AMD EPYC), summing to 56 s.", "r²SCAN relaxation, 2 runs (36 atoms): 16 s (18 k-points, 6 steps) and 36 s (36 k-points, 11 steps) on 16 vCPUs (AMD EPYC).", "r²SCAN single point with band energies, 2 runs (36 atoms, 50 k-points): 18 s (bands at 24 k-points) and 32 s (bands at 91 k-points) on 16 vCPUs (AMD EPYC).", "r²SCAN+SOC single point with band energies (36 atoms, 32 k-points, bands at 14 k-points): 36 s on 16 vCPUs (AMD EPYC).", "Together these used 60 vCPU-minutes."]}}